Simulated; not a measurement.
{"formula": "Sc4Pd4Pt5", "space_group": "I4/m", "property": "optical response and colour of a metal", "method": {"name": "r²SCAN", "program": "dft", "known_error": "In our tests on 21 metals, its reflectance near 633 nm missed the measured one by 4 percentage points in the median, but by 19 to 28 in copper, TiN and AuAl₂, and in an earlier test by 38 in VN."}, "notes": ["The spectrum is that of independent particles, without local fields or spin–orbit coupling. The free electrons' damping isn't calculated, but taken as 0.1 eV. The transitions between bands are smeared by 0.1 eV, and their lifetimes, which would smooth peaks and dips, are left out.", "A reflectance is a flat surface's at normal incidence, and the colour is that of its mirror reflection in daylight. They and ε are means over polarisations. The film is free-standing and has that mean ε, and the sunlight is AM1.5G. The sphere is far smaller than the wavelength, and a value for a range is a mean over photon energy.", "The lowest plasmon is taken as the first energy at which ε₁ rises through zero with an ε₂ under 2, or under 5 if that zero is sharp. The strongest peak of energy loss can lie far higher. Over 8 eV ε₁ often grazes zero, so the plasmon can be many eV wide, and another zero could have counted. Its energy hasn't been tested against measurement."], "structure": {"cell": {"a": 10.263, "c": 4.022}, "sites": [["Sc", "8h", 0.1287, 0.232, 0], ["Pd", "8h", 0.0854, 0.6133, 0], ["Pt", "2a", 0, 0, 0], ["Pt", "8h", 0.3093, 0.4421, 0]], "relaxed_in": "r²SCAN", "starting_structure": "a calculated one from the Alexandria database"}, "values": {"unscreened_plasma_energy_of_free_electrons_eV": 3.35, "least_unscreened_plasma_energy_over_polarisations_eV": 3.29, "polarisation_of_plasmon_and_onset": "none, as they are those of the mean ε", "lowest_plasmon_eV": 10.98, "interband_onset_eV": null, "reflectance_percent": {"450 nm": 49, "550 nm": 51, "633 nm": 54, "650 nm": 55}, "permittivity_at_633_nm": {"ε1": 1.8, "ε2": 22}, "interband_ε2": {"0.5 eV": 64, "0.75 eV": 43, "1 eV": 32, "1.25 eV": 25, "1.5 eV": 25, "2 eV": 21, "3 eV": 16, "5 eV": 10}, "colour_CIELAB": {"L*": 77, "a*": 1, "b*": 2, "C*": 2}, "sunlight_absorbed_by_an_opaque_piece_percent": 44, "daylight_through_a_10_nm_film_percent": 23, "width_of_hyperbolic_range_eV": 0.0, "absorption_of_a_small_sphere_in_water_um2_per_um3": {"400 to 700 nm": 13, "700 to 1350 nm": 5.2}, "mean_interband_ε2_from_800_to_2500_nm": 35}, "ground_state": {"method": "r²SCAN", "program": "dft", "energy_above_hull_meV_per_atom": 50, "magnetic_order": "none"}, "notes_on_the_results": {"notes": ["The free electrons' plasma energy is 3.35 eV (3.3 across c and 3.5 along c). The mean ε₁ first rises through zero at 1.15 eV, but with an ε₂ of 28 that is too damped to count as a plasmon. The lowest zero that is sharp, or has little loss, is the plasmon at 10.98 eV.", "The mean ε₂ of the transitions between bands is already over 1 at 0.3 eV, the lowest energy that is looked at, so no onset is given. A clear window, in which it stays under 1 just above the plasmon, is looked for only where the plasmon lies under 5 eV.", "At 633 nm, by axis, ε is 3.1 + 21i across c and −0.85 + 25i along c. Depending on the polarisation, it reflects 52% across c and 58% along c, a contrast of 6 points.", "The absorption of a small sphere of it in water has no strong, clear peak between 0.5 and 5 eV, but rises to 52 μm² per μm³ by 5 eV. The sphere's plasmon needs ε₁ near −3.5 and a small ε₂.", "From 3.41 eV to 4.15 eV, ε₁ is negative for one polarisation and positive for another, and that is the widest of several such stretches. But to count as hyperbolic it has to be larger in size than ε₂ in both, and no such range is 0.05 eV wide. Within that stretch it comes nearest at 3.90 eV, where ε is 2.2 + 15i across c and −2.0 + 14i along c."]}, "run_times": {"this_property": ["r²SCAN single point with independent-particle optics (13 atoms, 324 k-points, 162-point k-mesh for the optics, 233 bands, k·p interpolation between the k-points): 3.0 min on 4 vCPUs (Intel Xeon)."]}}